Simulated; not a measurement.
{"formula": "WMo3", "space_group": "R-3m", "property": "surface energy and work function", "of": {"face": "(1 0 -1 1)", "terminations": ["WMo, with 2 Mo at 1.29 Å beneath it as cut", "2 Mo, with WMo at 1.29 Å beneath it as cut"]}, "method": {"name": "r²SCAN on a slab", "program": "dft", "known_error": "In our r²SCAN tests, work functions were 0.2 eV too low on average and up to 0.7 (37 faces of 16 crystals), and five elements' mean surface energies within 21% of measurement; compounds' are untested."}, "notes": ["The surface stress is rough: in our test on one face of a metal, it went from 0.8 to 1.9 N/m with the mesh and the thickness.", "The cut breaks 36.9 Mo–Mo (2.73 to 3.16 Å), 24.6 W–Mo (2.73 to 3.16 Å) and 4.1 W–W (2.73 Å) bonds per nm², for the two new faces together.", "The slab's two sides differ, so its energy and stress are their means, and any pair of numbers is in the order of the terminations.", "The slab is bare and stoichiometric. A learned potential (PET-OMat) chose its cut and starting positions, from which r²SCAN relaxed it, with its middle held. A reconstruction may have been missed, and no other thickness was tried.", "The values leave out spin–orbit coupling."], "structure": {"cell": {"a": 8.925, "c": 2.734}, "sites": [["W", "3a", 0, 0, 0], ["Mo", "9e", 0.5, 0, 0]], "relaxed_in": "r²SCAN", "starting_structure": "a calculated one from the Alexandria database", "slab": {"atoms": 24, "thickness_A": 15.5, "surface_cell": {"a": 5.23, "b": 5.23, "gamma": 117.0}}}, "values": {"mean_surface_energy_J_per_m2": 3.29, "work_function_eV": [4.21, 4.08], "mean_tensile_surface_stress_averaged_over_directions_N_per_m": 3.0, "outer_atoms_move_out_from_slab_middle_A": [{"Mo": -0.18, "W": -0.18}, {"Mo": -0.18}]}, "ground_state": {"method": "r²SCAN", "program": "dft", "energy_above_hull_meV_per_atom": 4, "magnetic_order": "none"}, "run_times": {"this_property": ["The learned potential PET-OMat, first guess at the structure, which DFT may not use (4 atoms): 6 s on 4 vCPUs (AMD EPYC).", "The learned potential PET-OMat, screening and relaxations of candidate slabs, 3 runs (at most 112 atoms): from 21 s (1 face) to 82 s (12 faces) on 16 vCPUs (AMD EPYC), summing to 2.1 min.", "r²SCAN relaxation in a fixed cell, 3 runs (cell with vacuum): from 22 s (12 atoms, 98 k-points, 4 steps) to 44 s (24 atoms, 49 k-points, 5 steps) on 16 vCPUs (AMD EPYC), summing to 97 s.", "r²SCAN single point, 3 runs (cell with vacuum): from 26 s (12 atoms, 220 k-points) to 46 s (24 atoms, 121 k-points) on 16 vCPUs (AMD EPYC), summing to 1.8 min.", "r²SCAN single point, 3 runs (4 atoms): from 30 s (3,000 k-points) to 56 s (3,300 k-points) on 4 vCPUs (AMD EPYC), summing to 2.0 min.", "Together these used 97 vCPU-minutes.", "These runs were for 3 cuts of its faces together."]}}